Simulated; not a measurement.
{"material": "amorphous Hf₆₇Al₁₈La₁₅ oxide", "family": "amorphous high-κ oxides", "design": {"base": "Hf", "second": "La", "second_percent": 15, "third": "Al", "third_percent": 18, "fourth": null, "fourth_percent": 0, "nitrogen": 0}, "nominal_atomic_percent": {"Al": 6.35, "Hf": 23.63, "La": 5.29, "O": 64.73}, "method": "One cell of this glass, which learned potentials quenched from the melt and DFT then relaxed. One cell's values scatter about the glass's. Springs kept the hot anions from pairing. So fast a quench leaves more disorder than a real glass has, and the composition may really crystallise or unmix. VASP then calculated the cells in r²SCAN+rVV10 at one k-point, without spin. A learned potential proposes how the ions follow a strain or a field, and directions in which it slides are pinned. That can leave one cell's modulus a fifth too high. The moduli are Voigt's averages, an upper bound. Neighbours are counted within 1.32 times the cation's usual distance to its three nearest anions, and their means are over the cations. The mean bond length averages each kind of bond's median. The formation energy is from the elements' crystals and molecules, with no correction. The electrons' responses are plain r²SCAN's. The spectrum is of independent electrons on a finer mesh, with the empty bands raised by HSE06's shift. Tauc's line is fitted where α is 30,000 to 200,000 per cm, and no gap is given where it ends well below the cells' lowest transitions. The index is at 633 nm, from ε∞ in a finite field, with that spectrum's dispersion.", "check_against_measurements": {"summary": "Against measurements on dense films and bulk glasses of oxides and oxynitrides, this method's mean error, and its root-mean-square error in a change, were: density 1% low and 5% (45 cases); Young's modulus 18% low and 21% (29 cases); index 1% high and 3% (34 cases); dielectric constant κ 3% low and 37% (76 cases); Tauc gap 13% low and 23% (31 cases, and 1 with no value). Over amorphous materials of all sorts, they were 1% high and 2% for 50 bond lengths, and 1% high and 13% for 53 coordination numbers. No formation energy or thermal conductivity was compared.", "properties": {"density": {"bar": "met", "least_change_taken_as_resolved": "12%"}, "Young's modulus": {"bar": "missed, with an error in a change of 21% (23% among films), against a bar of 11% and 64% for predicting no change", "least_change_taken_as_resolved": "26%"}, "refractive index": {"bar": "missed, with an error in a change of 4.1% among films, against a bar of 3.5% and 19% for predicting no change", "least_change_taken_as_resolved": "7%"}, "dielectric constant κ": {"bar": "missed, with an error in a change of 37% (45% among films), against a bar of 15% and 90% for predicting no change", "least_change_taken_as_resolved": "57%"}, "Tauc gap": {"bar": "missed, with an error in a change of 23%, against a bar of 9% and 39% for predicting no change", "least_change_taken_as_resolved": "26%"}, "mean bond length": {"bar": "missed, with an error in a change of 2.7% among films, against a bar of 2% and 22% for predicting no change", "least_change_taken_as_resolved": "4%"}, "mean coordination number": {"bar": "missed, with an error in a change of 13% (15% among films), against a bar of 10% and 69% for predicting no change", "least_change_taken_as_resolved": "17%"}}}, "atoms_in_the_cell": {"Al": 7, "Hf": 24, "La": 5, "O": 66}, "density_g_per_cm3": 8.047, "youngs_modulus_gpa": 146.698, "mean_coordination": 6.194, "mean_bond_length_angstrom": 2.144, "formation_energy_ev_per_atom": -3.662, "static_dielectric_constant": 17.915, "refractive_index": 2.026, "tauc_gap_ev": 5.605, "bulk_modulus_gpa": 115.324, "shear_modulus_gpa": 56.948, "electronic_dielectric_constant": 3.998, "hse06_gap_between_levels_at_gamma_ev": 5.495, "failures": [], "structure_from_the_learned_potential": {"cubic_cell_side_angstrom": 10.908, "positions_angstrom": {"Al": [[4.251, 8.579, 10.607], [5.621, 4.905, 6.772], [1.952, 3.384, 9.38], [10.007, 1.656, 4.395], [9.979, 1.357, 7.511], [3.964, 0.761, 0.874], [2.888, 8.402, 6.28]], "Hf": [[8.167, 4.016, 9.158], [3.006, 5.303, 1.098], [8.376, 1.906, 1.216], [7.11, 2.042, 6.481], [0.811, 6.151, 4.205], [0.411, 0.678, 10.869], [0.094, 3.995, 1.014], [4.652, 0.316, 5.163], [2.561, 2.979, 6.481], [9.032, 8.998, 0.377], [8.756, 7.652, 3.844], [10.646, 4.225, 6.707], [0.357, 9.329, 8.605], [10.184, 6.406, 9.736], [8.367, 9.879, 6.365], [6.799, 7.59, 8.895], [3.823, 9.249, 2.879], [3.343, 0.138, 8.375], [4.947, 3.033, 9.084], [1.001, 7.794, 1.339], [7.447, 10.56, 3.228], [5.449, 7.39, 5.397], [2.305, 1.88, 2.942], [8.743, 4.446, 3.797]], "La": [[6.844, 5.762, 0.924], [6.808, 0.096, 9.573], [2.928, 6.262, 8.697], [0.592, 9.834, 4.635], [5.391, 3.544, 3.567]], "O": [[7.09, 9.182, 7.767], [6.603, 3.718, 7.67], [8.033, 2.228, 10.133], [9.469, 8.339, 9.335], [6.25, 6.457, 7.308], [7.167, 8.87, 10.545], [5.188, 7.137, 10.075], [1.883, 10.712, 9.599], [0.727, 2.659, 10.286], [6.945, 0.566, 1.478], [5.38, 5.371, 5.111], [8.654, 1.313, 3.304], [2.11, 9.489, 7.393], [1.377, 4.785, 5.581], [4.505, 9.586, 9.168], [10.055, 3.317, 4.906], [6.942, 0.205, 5.34], [1.861, 9.118, 2.509], [5.333, 2.18, 5.451], [7.46, 3.47, 5.008], [2.971, 2.231, 8.538], [10.715, 7.78, 3.24], [9.668, 5.298, 8.108], [10.408, 2.121, 1.425], [7.714, 3.667, 2.119], [0.89, 7.353, 8.855], [7.946, 6.169, 9.701], [6.259, 4.142, 10.142], [1.034, 5.602, 0.008], [9.309, 0.079, 0.436], [8.172, 0.618, 7.646], [2.044, 3.66, 1.812], [9.737, 6.001, 5.004], [3.345, 4.259, 10.152], [9.802, 0.693, 5.845], [4.314, 9.846, 0.98], [5.473, 10.326, 3.465], [2.166, 0.85, 1.112], [10.516, 4.861, 2.75], [0.31, 9.37, 0.145], [4.652, 7.625, 3.579], [4.116, 4.199, 7.429], [7.687, 6.1, 3.174], [9.452, 4.517, 10.728], [2.906, 7.49, 0.303], [10.247, 9.233, 6.864], [9.103, 9.668, 4.36], [10.514, 0.385, 8.893], [1.975, 6.304, 2.544], [4.28, 1.801, 2.274], [1.451, 4.462, 8.094], [4.662, 1.345, 10.301], [7.323, 8.171, 5.234], [3.049, 10.899, 3.919], [9.076, 2.929, 7.529], [0.617, 1.123, 3.75], [8.041, 8.798, 2.243], [0.647, 2.365, 6.946], [1.702, 7.781, 5.151], [5.572, 1.369, 7.935], [3.141, 0.911, 6.449], [4.804, 5.094, 1.787], [3.802, 7.026, 6.76], [9.927, 7.194, 0.777], [4.369, 9.273, 5.771], [3.004, 2.925, 4.515]]}}, "structure_relaxed_by_dft": {"cubic_cell_side_angstrom": 10.87, "positions_angstrom": {"Al": [[4.23, 8.534, 10.591], [5.626, 4.84, 6.696], [1.936, 3.377, 9.347], [9.944, 1.647, 4.369], [9.953, 1.363, 7.497], [3.943, 0.733, 0.871], [2.902, 8.363, 6.253]], "Hf": [[8.118, 4.027, 9.134], [2.994, 5.28, 1.091], [8.317, 1.911, 1.197], [7.097, 2.023, 6.475], [0.816, 6.107, 4.197], [0.399, 0.675, 10.839], [0.085, 3.984, 1.014], [4.623, 0.365, 5.143], [2.552, 2.979, 6.455], [8.995, 8.962, 0.387], [8.749, 7.629, 3.86], [10.592, 4.215, 6.686], [0.385, 9.303, 8.57], [10.15, 6.392, 9.701], [8.343, 9.854, 6.348], [6.723, 7.543, 8.828], [3.852, 9.215, 2.928], [3.365, 0.161, 8.38], [4.931, 3.031, 9.059], [0.999, 7.766, 1.361], [7.418, 10.516, 3.208], [5.452, 7.337, 5.327], [2.284, 1.86, 2.932], [8.698, 4.441, 3.794]], "La": [[6.815, 5.819, 0.939], [6.784, 0.07, 9.558], [2.929, 6.242, 8.669], [0.623, 9.797, 4.629], [5.373, 3.535, 3.506]], "O": [[7.06, 9.149, 7.746], [6.56, 3.676, 7.672], [7.943, 2.229, 10.09], [9.47, 8.336, 9.314], [6.307, 6.38, 7.215], [7.128, 8.769, 10.518], [5.133, 7.074, 10.026], [1.885, 10.659, 9.579], [0.721, 2.654, 10.263], [6.909, 0.541, 1.442], [5.278, 5.333, 5.058], [8.575, 1.334, 3.297], [2.14, 9.458, 7.359], [1.388, 4.722, 5.551], [4.507, 9.517, 9.141], [10.012, 3.302, 4.884], [6.905, 0.201, 5.336], [1.896, 9.058, 2.544], [5.326, 2.211, 5.44], [7.426, 3.534, 5.063], [2.951, 2.235, 8.503], [10.697, 7.752, 3.235], [9.622, 5.296, 8.079], [10.34, 2.116, 1.427], [7.666, 3.675, 2.123], [0.906, 7.332, 8.83], [7.91, 6.168, 9.653], [6.217, 4.159, 10.127], [1.026, 5.583, 0.01], [9.246, 0.09, 0.408], [8.154, 0.613, 7.65], [2.027, 3.643, 1.803], [9.711, 5.984, 5.013], [3.335, 4.241, 10.111], [9.717, 0.718, 5.829], [4.29, 9.792, 1.001], [5.449, 10.378, 3.424], [2.15, 0.829, 1.11], [10.474, 4.85, 2.756], [0.308, 9.35, 0.203], [4.796, 7.578, 3.444], [4.11, 4.188, 7.396], [7.646, 6.102, 3.198], [9.4, 4.507, 10.697], [2.886, 7.447, 0.306], [10.235, 9.216, 6.83], [9.087, 9.651, 4.338], [10.492, 0.387, 8.868], [1.977, 6.267, 2.549], [4.262, 1.806, 2.238], [1.426, 4.45, 8.063], [4.602, 1.291, 10.225], [7.309, 8.172, 5.226], [3.017, 0.039, 3.901], [9.046, 2.93, 7.526], [0.577, 1.099, 3.709], [8.021, 8.757, 2.245], [0.635, 2.343, 6.92], [1.715, 7.698, 5.163], [5.536, 1.332, 7.893], [3.134, 0.898, 6.443], [4.795, 5.075, 1.765], [3.878, 7.047, 6.772], [9.878, 7.155, 0.788], [4.302, 9.194, 5.531], [3.011, 2.89, 4.491]]}}, "run_times": ["melt and quench on the learned potential PET-MAD-S 1.6, 6 runs (102 atoms): 4,346 to 5,579 s each on 4 vCPUs (AMD EPYC, Intel Xeon).", "r²SCAN+rVV10 relaxation in VASP, 6 runs (102 atoms): 339 to 941 s each on 16 vCPUs (AMD EPYC, Intel Xeon).", "r²SCAN response to a field in VASP, 4 runs (102 atoms): 1,287 to 1,973 s each on 16 vCPUs (AMD EPYC, Intel Xeon).", "r²SCAN+rVV10 force constants in VASP, 4 runs (102 atoms): 701 to 1,184 s each on 16 vCPUs (AMD EPYC, Intel Xeon).", "r²SCAN+rVV10 elastic constants in VASP, 6 runs (102 atoms): 1,167 to 2,164 s each on 16 vCPUs (AMD EPYC, Intel Xeon).", "HSE06 levels in VASP, 4 runs (102 atoms): 243 to 456 s each on 16 vCPUs (AMD EPYC, Intel Xeon).", "r²SCAN optical spectrum in VASP, 4 runs (102 atoms): 663 to 1,108 s each on 16 vCPUs (AMD EPYC, Intel Xeon)."]}